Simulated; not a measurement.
{"material": "Zn₀.₁₂₅Cd₀.₆₂₅Mg₀.₂₅Te/In₀.₈₇₅Al₀.₁₂₅Sb on InSb(110)", "family": "junctions between semiconductors of different families", "design": {"substrate": "InSb", "face": "110", "first": "Zn0.125Cd0.625Mg0.25Te", "second": "In0.875Al0.125Sb"}, "junction": "Zn₀.₁₂₅Cd₀.₆₂₅Mg₀.₂₅Te/In₀.₈₇₅Al₀.₁₂₅Sb on InSb(110)", "substrate": "InSb", "face": "110", "method": "VASP. Each layer is strained to the substrate's lattice and relaxed in r²SCAN+rVV10. Its band edges are HSE06's, plus the shift that spin–orbit coupling gives the valence edge in r²SCAN. A superlattice of the two, relaxed in r²SCAN, lines them up. An alloy's conduction edge is the centre of its lowest unfolded valley. Its valence edge comes from the centre of its cell's three top levels, split again by the standard three-band formula, with its parents' calculated splitting under this strain and the cell's own strength of spin–orbit coupling.", "check_against_measurements": {"summary": "Against 14 measured junctions between families, the barrier for holes missed by 0.38 eV on average and by up to 0.75. Ten have germanium or its tin alloy as one side, six of them from one laboratory, and all ten steps came out too large in size. Only two join a III–V to a II–VI, and both came out about 0.2 eV too small. The other two, with silicon and copper chloride, came out 0.6 eV too small, and silicon-rich layers were left out of these rules after that was seen. Ten were measured on (001), where the offset depends on the interface's make-up, and all were calculated on (110). Barriers for electrons missed by 0.34 on average, their changes were no better than predicting none, and the gaps weren't scored.", "properties": {"barrier for holes": {"bar": "missed, with values 0.38 eV off on average against a bar of 0.34, though its error in a change is 0.17 where predicting no change has 0.49", "least_change_taken_as_resolved": "0.65 eV"}}, "failed": {"barrier for electrons": "an error in a change of 0.34 eV, against a bar of 0.17 and 0.33 for predicting no change"}}, "limits": "The atoms are at rest and the interfaces abrupt. Each layer is taken as coherent and uniform, whether or not it could be grown so. This method's gaps are mostly too small, by up to about 0.3 eV in cubic III–V compounds, 0.5 in cubic II–VI ones and 0.9 in ZnO, so it can close a narrow gap that is really open. Real interfaces between families mix and dope each other, which is left out. Against the centre of the top levels in cells of 256 atoms, in r²SCAN without spin–orbit coupling, an alloy's valence edge was mostly within 0.04 eV, but up to 0.12 too low in alloys of very unlike anions, whose highest, partly localised level lay up to 0.18 above it. The small cell also mixes the valleys, so the conduction edge can lie 0.3 eV above the cell's lowest level, and is then uncertain by about 0.1.", "definition": "A barrier is the step in energy that a carrier meets in passing from the first layer into the second, as the mean of the superlattice's two interfaces. For electrons it is the second layer's conduction edge less the first's, and for holes the first layer's valence edge less the second's.", "barriers_eV": {"HSE06": {"electrons": -0.533, "holes": -0.876}, "HSE06 with spin–orbit coupling": {"electrons": -0.533, "holes": -0.845}}, "alignment_as_calculated": "of type I, with both carriers in the second layer, though its smaller barrier is near enough to zero for the method's error to change the type", "first_layer": {"material": "Zn0.125Cd0.625Mg0.25Te", "cell": "one special quasirandom structure of 32 atoms", "unstrained_a_by_Vegards_law_A": 6.454, "mean_strain_in_plane_percent": 1.13, "strain_along_growth_axis_percent": -1.06, "mean_tensile_stress_in_plane_GPa": 0.8, "mean_bond_lengths_A": {"Cd–Te": 2.836, "Mg–Te": 2.798, "Zn–Te": 2.683}, "band_gap_eV": {"HSE06": 1.821, "HSE06 with spin–orbit coupling": 1.594}, "HSE06_valleys_above_conduction_edge_eV": {"Γ": [0.0], "L": [0.86, 0.87, 1.03, 1.04], "X": [1.42, 1.4, 1.35], "Δ": [1.46, 1.45, 1.43]}, "splitting_of_top_two_valence_bands_from_its_parents_under_this_strain_eV": 0.078, "small_cells_own_highest_level_above_the_valence_edge_eV": 0.008, "structure_before_relaxing": {"cell_A": [[9.231, 0.0, 0.0], [0.0, 13.054, 0.0], [0.0, 0.0, 9.066]], "symbols": ["Zn", "Te", "Cd", "Te", "Mg", "Te", "Cd", "Te", "Cd", "Te", "Cd", "Te", "Mg", "Te", "Cd", "Te", "Cd", "Te", "Cd", "Te", "Mg", "Te", "Cd", "Te", "Cd", "Te", "Zn", "Te", "Cd", "Te", "Mg", "Te"], "positions_A": [[0.0, 0.0, 1.133], [0.0, 1.632, 3.4], [2.308, 3.264, 3.4], [2.308, 4.895, 1.133], [0.0, 0.0, 5.666], [0.0, 1.632, 7.933], [2.308, 3.264, 7.933], [2.308, 4.895, 5.666], [0.0, 6.527, 1.133], [0.0, 8.159, 3.4], [2.308, 9.79, 3.4], [2.308, 11.422, 1.133], [0.0, 6.527, 5.666], [0.0, 8.159, 7.933], [2.308, 9.79, 7.933], [2.308, 11.422, 5.666], [4.615, 0.0, 1.133], [4.615, 1.632, 3.4], [6.923, 3.264, 3.4], [6.923, 4.895, 1.133], [4.615, 0.0, 5.666], [4.615, 1.632, 7.933], [6.923, 3.264, 7.933], [6.923, 4.895, 5.666], [4.615, 6.527, 1.133], [4.615, 8.159, 3.4], [6.923, 9.79, 3.4], [6.923, 11.422, 1.133], [4.615, 6.527, 5.666], [4.615, 8.159, 7.933], [6.923, 9.79, 7.933], [6.923, 11.422, 5.666]]}, "structure_after_relaxing": {"cell_A": [[9.231, 0.0, 0.0], [0.0, 13.054, 0.0], [0.0, 0.0, 9.031]], "symbols": ["Zn", "Te", "Cd", "Te", "Mg", "Te", "Cd", "Te", "Cd", "Te", "Cd", "Te", "Mg", "Te", "Cd", "Te", "Cd", "Te", "Cd", "Te", "Mg", "Te", "Cd", "Te", "Cd", "Te", "Zn", "Te", "Cd", "Te", "Mg", "Te"], "positions_A": [[-0.027, -0.035, 1.16], [0.001, 1.519, 3.323], [2.276, 3.224, 3.371], [2.302, 4.944, 1.133], [-0.006, -0.061, 5.644], [-0.008, 1.495, 7.991], [2.28, 3.212, 7.918], [2.29, 4.928, 5.639], [-0.025, 6.568, 1.146], [-0.109, 8.256, 3.417], [2.289, 9.792, 3.368], [2.198, 11.525, 1.133], [-0.002, 6.533, 5.624], [-0.048, 8.185, 7.863], [2.271, 9.8, 7.925], [2.315, 11.467, 5.645], [4.647, -0.061, 1.143], [4.611, 1.625, 3.406], [6.951, 3.207, 3.38], [6.924, 4.897, 1.127], [4.632, -0.05, 5.618], [4.618, 1.591, 7.873], [6.947, 3.196, 7.909], [6.963, 4.899, 5.645], [4.636, 6.556, 1.15], [4.731, 8.308, 3.376], [6.952, 9.833, 3.376], [7.033, 11.415, 1.206], [4.643, 6.547, 5.618], [4.631, 8.231, 7.906], [6.925, 9.833, 7.903], [6.925, 11.378, 5.561]]}}, "second_layer": {"material": "In0.875Al0.125Sb", "cell": "one special quasirandom structure of 32 atoms", "unstrained_a_by_Vegards_law_A": 6.482, "mean_strain_in_plane_percent": 0.69, "strain_along_growth_axis_percent": -0.6, "mean_tensile_stress_in_plane_GPa": 0.7, "mean_bond_lengths_A": {"Al–Sb": 2.706, "In–Sb": 2.831}, "band_gap_eV": {"HSE06": 0.411, "HSE06 with spin–orbit coupling": 0.216}, "HSE06_valleys_above_conduction_edge_eV": {"Γ": [0.0], "L": [0.59, 0.58, 0.69, 0.7], "Δ": [1.24, 1.24, 1.25], "X": [1.35, 1.31, 1.28]}, "splitting_of_top_two_valence_bands_from_its_parents_under_this_strain_eV": 0.055, "small_cells_own_highest_level_above_the_valence_edge_eV": 0.005, "structure_before_relaxing": {"cell_A": [[9.231, 0.0, 0.0], [0.0, 13.054, 0.0], [0.0, 0.0, 9.129]], "symbols": ["In", "Sb", "In", "Sb", "In", "Sb", "In", "Sb", "In", "Sb", "In", "Sb", "In", "Sb", "In", "Sb", "In", "Sb", "In", "Sb", "Al", "Sb", "In", "Sb", "In", "Sb", "In", "Sb", "In", "Sb", "Al", "Sb"], "positions_A": [[0.0, 0.0, 1.141], [0.0, 1.632, 3.423], [2.308, 3.264, 3.423], [2.308, 4.895, 1.141], [0.0, 0.0, 5.706], [0.0, 1.632, 7.988], [2.308, 3.264, 7.988], [2.308, 4.895, 5.706], [0.0, 6.527, 1.141], [0.0, 8.159, 3.423], [2.308, 9.79, 3.423], [2.308, 11.422, 1.141], [0.0, 6.527, 5.706], [0.0, 8.159, 7.988], [2.308, 9.79, 7.988], [2.308, 11.422, 5.706], [4.615, 0.0, 1.141], [4.615, 1.632, 3.423], [6.923, 3.264, 3.423], [6.923, 4.895, 1.141], [4.615, 0.0, 5.706], [4.615, 1.632, 7.988], [6.923, 3.264, 7.988], [6.923, 4.895, 5.706], [4.615, 6.527, 1.141], [4.615, 8.159, 3.423], [6.923, 9.79, 3.423], [6.923, 11.422, 1.141], [4.615, 6.527, 5.706], [4.615, 8.159, 7.988], [6.923, 9.79, 7.988], [6.923, 11.422, 5.706]]}, "structure_after_relaxing": {"cell_A": [[9.231, 0.0, 0.0], [0.0, 13.054, 0.0], [0.0, 0.0, 9.112]], "symbols": ["In", "Sb", "In", "Sb", "In", "Sb", "In", "Sb", "In", "Sb", "In", "Sb", "In", "Sb", "In", "Sb", "In", "Sb", "In", "Sb", "Al", "Sb", "In", "Sb", "In", "Sb", "In", "Sb", "In", "Sb", "Al", "Sb"], "positions_A": [[-0.022, -0.03, 1.125], [-0.008, 1.614, 3.417], [2.328, 3.234, 3.431], [2.317, 4.902, 1.129], [-0.018, -0.033, 5.709], [0.002, 1.64, 7.973], [2.33, 3.239, 7.958], [2.31, 4.927, 5.704], [-0.015, 6.543, 1.118], [0.0, 8.189, 3.424], [2.322, 9.808, 3.44], [2.304, 11.429, 1.143], [-0.012, 6.549, 5.713], [-0.088, 8.268, 7.962], [2.32, 9.808, 7.956], [2.395, 11.509, 5.698], [4.633, -0.032, 1.127], [4.625, 1.535, 3.504], [6.904, 3.226, 3.431], [6.913, 4.876, 1.138], [4.632, -0.028, 5.711], [4.616, 1.558, 7.888], [6.903, 3.232, 7.957], [6.924, 4.902, 5.694], [4.63, 6.538, 1.116], [4.615, 8.164, 3.415], [6.909, 9.809, 3.436], [6.921, 11.349, 1.053], [4.631, 6.545, 5.715], [4.703, 8.247, 7.972], [6.908, 9.81, 7.955], [6.835, 11.429, 5.781]]}}, "superlattice_before_relaxing": {"cell_A": [[9.231, 0.0, 0.0], [0.0, 13.054, 0.0], [0.0, 0.0, 36.286]], "symbols": ["Zn", "Te", "Cd", "Te", "Mg", "Te", "Cd", "Te", "Cd", "Te", "Cd", "Te", "Mg", "Te", "Cd", "Te", "Cd", "Te", "Cd", "Te", "Mg", "Te", "Cd", "Te", "Cd", "Te", "Zn", "Te", "Cd", "Te", "Mg", "Te", "Zn", "Te", "Cd", "Te", "Mg", "Te", "Cd", "Te", "Cd", "Te", "Cd", "Te", "Mg", "Te", "Cd", "Te", "Cd", "Te", "Cd", "Te", "Mg", "Te", "Cd", "Te", "Cd", "Te", "Zn", "Te", "Cd", "Te", "Mg", "Te", "In", "Sb", "In", "Sb", "In", "Sb", "In", "Sb", "In", "Sb", "In", "Sb", "In", "Sb", "In", "Sb", "In", "Sb", "In", "Sb", "Al", "Sb", "In", "Sb", "In", "Sb", "In", "Sb", "In", "Sb", "Al", "Sb", "In", "Sb", "In", "Sb", "In", "Sb", "In", "Sb", "In", "Sb", "In", "Sb", "In", "Sb", "In", "Sb", "In", "Sb", "In", "Sb", "Al", "Sb", "In", "Sb", "In", "Sb", "In", "Sb", "In", "Sb", "Al", "Sb"], "positions_A": [[9.204, 13.019, 1.16], [0.001, 1.519, 3.323], [2.276, 3.224, 3.371], [2.302, 4.944, 1.133], [9.225, 12.993, 5.644], [9.223, 1.495, 7.991], [2.28, 3.212, 7.918], [2.29, 4.928, 5.639], [9.206, 6.568, 1.146], [9.121, 8.256, 3.417], [2.289, 9.792, 3.368], [2.198, 11.525, 1.133], [9.228, 6.533, 5.624], [9.183, 8.185, 7.863], [2.271, 9.8, 7.925], [2.315, 11.467, 5.645], [4.647, 12.993, 1.143], [4.611, 1.625, 3.406], [6.951, 3.207, 3.38], [6.924, 4.897, 1.127], [4.632, 13.004, 5.618], [4.618, 1.591, 7.873], [6.947, 3.196, 7.909], [6.963, 4.899, 5.645], [4.636, 6.556, 1.15], [4.731, 8.308, 3.376], [6.952, 9.833, 3.376], [7.033, 11.415, 1.206], [4.643, 6.547, 5.618], [4.631, 8.231, 7.906], [6.925, 9.833, 7.903], [6.925, 11.378, 5.561], [9.204, 13.019, 10.191], [0.001, 1.519, 12.354], [2.276, 3.224, 12.402], [2.302, 4.944, 10.164], [9.225, 12.993, 14.675], [9.223, 1.495, 17.022], [2.28, 3.212, 16.949], [2.29, 4.928, 14.67], [9.206, 6.568, 10.177], [9.121, 8.256, 12.448], [2.289, 9.792, 12.399], [2.198, 11.525, 10.164], [9.228, 6.533, 14.656], [9.183, 8.185, 16.895], [2.271, 9.8, 16.956], [2.315, 11.467, 14.676], [4.647, 12.993, 10.174], [4.611, 1.625, 12.437], [6.951, 3.207, 12.411], [6.924, 4.897, 10.158], [4.632, 13.004, 14.649], [4.618, 1.591, 16.904], [6.947, 3.196, 16.94], [6.963, 4.899, 14.676], [4.636, 6.556, 10.181], [4.731, 8.308, 12.407], [6.952, 9.833, 12.407], [7.033, 11.415, 10.237], [4.643, 6.547, 14.649], [4.631, 8.231, 16.937], [6.925, 9.833, 16.934], [6.925, 11.378, 14.592], [9.209, 13.024, 19.187], [9.223, 1.614, 21.48], [2.328, 3.234, 21.493], [2.317, 4.902, 19.191], [9.212, 13.021, 23.771], [0.002, 1.64, 26.035], [2.33, 3.239, 26.02], [2.31, 4.927, 23.766], [9.215, 6.543, 19.18], [0.0, 8.189, 21.486], [2.322, 9.808, 21.502], [2.304, 11.429, 19.205], [9.218, 6.549, 23.775], [9.143, 8.268, 26.024], [2.32, 9.808, 26.018], [2.395, 11.509, 23.76], [4.633, 13.022, 19.189], [4.625, 1.535, 21.566], [6.904, 3.226, 21.493], [6.913, 4.876, 19.2], [4.632, 13.026, 23.773], [4.616, 1.558, 25.95], [6.903, 3.232, 26.019], [6.924, 4.902, 23.756], [4.63, 6.538, 19.178], [4.615, 8.164, 21.477], [6.909, 9.809, 21.498], [6.921, 11.349, 19.115], [4.631, 6.545, 23.777], [4.703, 8.247, 26.035], [6.908, 9.81, 26.017], [6.835, 11.429, 23.843], [9.209, 13.024, 28.299], [9.223, 1.614, 30.591], [2.328, 3.234, 30.605], [2.317, 4.902, 28.303], [9.212, 13.021, 32.883], [0.002, 1.64, 35.147], [2.33, 3.239, 35.132], [2.31, 4.927, 32.878], [9.215, 6.543, 28.292], [0.0, 8.189, 30.598], [2.322, 9.808, 30.614], [2.304, 11.429, 28.317], [9.218, 6.549, 32.887], [9.143, 8.268, 35.136], [2.32, 9.808, 35.13], [2.395, 11.509, 32.872], [4.633, 13.022, 28.301], [4.625, 1.535, 30.678], [6.904, 3.226, 30.605], [6.913, 4.876, 28.312], [4.632, 13.026, 32.885], [4.616, 1.558, 35.062], [6.903, 3.232, 35.131], [6.924, 4.902, 32.868], [4.63, 6.538, 28.29], [4.615, 8.164, 30.589], [6.909, 9.809, 30.61], [6.921, 11.349, 28.227], [4.631, 6.545, 32.889], [4.703, 8.247, 35.146], [6.908, 9.81, 35.129], [6.835, 11.429, 32.955]]}, "superlattice_after_relaxing": {"cell_A": [[9.231, 0.0, 0.0], [0.0, 13.054, 0.0], [0.0, 0.0, 36.286]], "symbols": ["Zn", "Te", "Cd", "Te", "Mg", "Te", "Cd", "Te", "Cd", "Te", "Cd", "Te", "Mg", "Te", "Cd", "Te", "Cd", "Te", "Cd", "Te", "Mg", "Te", "Cd", "Te", "Cd", "Te", "Zn", "Te", "Cd", "Te", "Mg", "Te", "Zn", "Te", "Cd", "Te", "Mg", "Te", "Cd", "Te", "Cd", "Te", "Cd", "Te", "Mg", "Te", "Cd", "Te", "Cd", "Te", "Cd", "Te", "Mg", "Te", "Cd", "Te", "Cd", "Te", "Zn", "Te", "Cd", "Te", "Mg", "Te", "In", "Sb", "In", "Sb", "In", "Sb", "In", "Sb", "In", "Sb", "In", "Sb", "In", "Sb", "In", "Sb", "In", "Sb", "In", "Sb", "Al", "Sb", "In", "Sb", "In", "Sb", "In", "Sb", "In", "Sb", "Al", "Sb", "In", "Sb", "In", "Sb", "In", "Sb", "In", "Sb", "In", "Sb", "In", "Sb", "In", "Sb", "In", "Sb", "In", "Sb", "In", "Sb", "Al", "Sb", "In", "Sb", "In", "Sb", "In", "Sb", "In", "Sb", "Al", "Sb"], "positions_A": [[9.204, 12.98, 1.105], [-0.008, 1.432, 3.321], [2.274, 3.137, 3.337], [2.304, 4.923, 1.124], [9.203, 12.92, 5.628], [9.217, 1.42, 7.957], [2.279, 3.13, 7.875], [2.28, 4.849, 5.602], [9.192, 6.601, 1.028], [9.12, 8.16, 3.416], [2.282, 9.7, 3.367], [2.203, 11.466, 1.14], [9.219, 6.452, 5.617], [9.195, 8.103, 7.849], [2.278, 9.733, 7.887], [2.307, 11.413, 5.616], [4.649, 12.981, 1.03], [4.61, 1.527, 3.376], [6.943, 3.119, 3.358], [6.92, 4.854, 1.121], [4.642, 12.922, 5.598], [4.618, 1.508, 7.849], [6.942, 3.121, 7.878], [6.96, 4.822, 5.615], [4.648, 6.581, 1.066], [4.722, 8.222, 3.388], [6.949, 9.719, 3.357], [7.022, 11.313, 1.151], [4.636, 6.462, 5.618], [4.639, 8.163, 7.888], [6.943, 9.744, 7.861], [6.924, 11.297, 5.52], [9.204, 12.939, 10.149], [-0.001, 1.434, 12.305], [2.283, 3.127, 12.36], [2.306, 4.855, 10.126], [9.21, 12.897, 14.603], [9.228, 1.545, 16.835], [2.303, 3.244, 16.943], [2.286, 4.867, 14.595], [9.211, 6.485, 10.167], [9.123, 8.184, 12.435], [2.287, 9.73, 12.372], [2.2, 11.451, 10.131], [9.222, 6.454, 14.63], [9.215, 8.073, 16.914], [2.295, 9.757, 16.988], [2.31, 11.383, 14.662], [4.649, 12.922, 10.161], [4.615, 1.518, 12.456], [6.946, 3.117, 12.371], [6.921, 4.82, 10.128], [4.643, 12.9, 14.678], [4.621, 1.554, 16.909], [6.93, 3.235, 16.971], [6.963, 4.829, 14.619], [4.632, 6.482, 10.158], [4.727, 8.245, 12.374], [6.953, 9.761, 12.351], [7.035, 11.335, 10.183], [4.643, 6.452, 14.583], [4.629, 8.105, 16.907], [6.932, 9.705, 16.877], [6.927, 11.273, 14.554], [9.209, 13.046, 19.267], [9.225, 1.714, 21.498], [2.33, 3.325, 21.543], [2.312, 4.888, 19.193], [9.212, 13.1, 23.784], [0.001, 1.711, 26.061], [2.324, 3.319, 26.057], [2.308, 5.021, 23.808], [9.233, 6.504, 19.337], [-0.002, 8.302, 21.509], [2.325, 9.918, 21.504], [2.306, 11.471, 19.17], [9.213, 6.642, 23.789], [9.139, 8.355, 26.041], [2.318, 9.887, 26.043], [2.395, 11.586, 23.786], [4.635, 13.038, 19.325], [4.623, 1.633, 21.624], [6.901, 3.323, 21.52], [6.92, 4.901, 19.194], [4.632, 13.104, 23.81], [4.614, 1.644, 25.976], [6.907, 3.312, 26.051], [6.923, 4.988, 23.789], [4.614, 6.504, 19.292], [4.619, 8.268, 21.483], [6.907, 9.935, 21.507], [6.922, 11.418, 19.11], [4.633, 6.641, 23.788], [4.704, 8.333, 26.056], [6.908, 9.899, 26.059], [6.835, 11.509, 23.882], [9.21, 13.104, 28.342], [9.224, 1.708, 30.636], [2.329, 3.329, 30.644], [2.315, 4.988, 28.336], [9.214, 13.128, 32.941], [-0.009, 1.563, 35.331], [2.29, 3.196, 35.11], [2.302, 4.999, 32.941], [9.215, 6.629, 28.302], [0.002, 8.262, 30.612], [2.326, 9.878, 30.638], [2.307, 11.507, 28.343], [9.218, 6.639, 32.91], [9.133, 8.35, 35.144], [2.311, 9.847, 35.061], [2.395, 11.614, 32.87], [4.633, 13.104, 28.318], [4.626, 1.631, 30.676], [6.904, 3.321, 30.635], [6.915, 4.963, 28.338], [4.635, 13.126, 32.875], [4.616, 1.581, 35.078], [6.934, 3.189, 35.08], [6.929, 4.981, 32.914], [4.63, 6.622, 28.311], [4.615, 8.223, 30.628], [6.906, 9.878, 30.662], [6.92, 11.428, 28.278], [4.63, 6.637, 32.961], [4.716, 8.347, 35.205], [6.923, 9.891, 35.131], [6.838, 11.535, 32.985]]}, "run_times": ["r²SCAN+rVV10 relaxation of a strained layer in VASP, 2 runs (32 atoms): 1,656 to 4,298 s each on 16 vCPUs (AMD EPYC, Intel Xeon).", "r²SCAN and HSE06 levels of a strained layer in VASP, 2 runs (32 atoms): 1,964 to 2,475 s each on 16 vCPUs (Intel Xeon).", "r²SCAN levels of a strained layer, without and with spin–orbit coupling, in VASP, 2 runs (32 atoms): 962 to 1,367 s each on 16 vCPUs (AMD EPYC, Intel Xeon).", "r²SCAN relaxation of the superlattice in VASP (128 atoms): 4,813 s on 60 vCPUs (AMD EPYC)."]}